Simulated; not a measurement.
{"formula": "Li2ClF", "space_group": "P4/nmm", "property": "effective masses", "method": {"name": "r²SCAN without spin–orbit coupling or phonons, as the bare bands' conductivity masses, averaged over each edge's carriers at 300 K", "program": "The DFT code and BoltzTraP2 26.3.1", "known_error": "In our tests against HSE06 with spin–orbit coupling, r²SCAN's mean masses were 8% off for the electrons of 12 semiconductors and 13% off for the holes of nine, which were mostly too light."}, "notes": ["A carrier's mass is the harmonic mean over directions.", "The distance to the next band is the least at one k-point, among the states within 0.1 eV of the edge.", "Coordinates of k are in the reciprocal axes of the conventional cell.", "The remaining notes are on the crystal's structure and ground state.", "The gap of a halide in r²SCAN is typically 25 to 35% too narrow, by our tests."], "values": {"electron_mass_mₑ": 0.61, "electron_masses_by_direction_mₑ": {"in the ab plane": 0.59, "along c": 0.68}, "electron_density_of_states_mass_mₑ": 0.61, "effective_density_of_conduction_states_at_300_K_per_cm3": 1.2e+19, "conduction_bottom_at": "Γ", "distance_to_the_next_conduction_band_eV": 1.79, "hole_mass_mₑ": 1.9, "hole_masses_by_direction_mₑ": {"in the ab plane": 1.3, "along c": 38}, "hole_density_of_states_mass_mₑ": 11, "effective_density_of_valence_states_at_300_K_per_cm3": 9.1e+20, "valence_top_at": "near k = (0.3, 0, 0.42)", "distance_to_the_next_valence_band_eV": 0.0}, "structure": {"origin_choice": 2, "cell": {"a": 3.641, "c": 7.669}, "sites": [["Li", "2a", 0.75, 0.25, 0], ["Li", "2c", 0.25, 0.25, 0.3367], ["Cl", "2c", 0.25, 0.25, 0.6663], ["F", "2c", 0.25, 0.25, 0.0791]], "relaxed_in": "r²SCAN", "starting_structure": "a calculated one from the Alexandria database"}, "ground_state": {"method": "r²SCAN", "program": "dft", "energy_above_hull_meV_per_atom": 28, "magnetic_order": "none"}, "run_times": {"this_property": ["r²SCAN single point with band energies, 5 runs (8 atoms, 100 k-points): from 4 s (bands at 1 k-point) to 11 s (bands at 254 k-points) on 4 vCPUs (Intel Xeon), summing to 42 s.", "r²SCAN single point with band energies, 2 runs (8 atoms, 100 k-points, bands at 320 k-points): 5 to 11 s each on 16 vCPUs (Intel Xeon).", "BoltzTraP2, band interpolation and Boltzmann transport (8 atoms, 5 bands, 610 irreducible k-points): 25 s on 4 vCPUs (AMD EPYC).", "Together these used 8.7 vCPU-minutes."]}}